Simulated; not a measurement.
{"material": "amorphous Zn₄₈In₃₉Sn₁₃ oxide", "family": "amorphous oxide semiconductors", "design": {"base": "Zn", "second": "Sn", "second_percent": 13, "third": "In", "third_percent": 39, "fourth": null, "fourth_percent": 0}, "nominal_atomic_percent": {"In": 16.77, "O": 56.99, "Sn": 5.59, "Zn": 20.65}, "method": "One cell of this glass, which learned potentials quenched from the melt and DFT then relaxed. One cell's values scatter about the glass's. Springs kept the hot anions from pairing. So fast a quench leaves more disorder than a real glass has, and the composition may really crystallise or unmix. VASP then calculated the cells in r²SCAN+rVV10 at one k-point, without spin. A cell counts as relaxed if no force is over 0.15 eV/Å. A learned potential proposes how the ions follow a strain or a field, and directions in which it slides are pinned. That can leave one cell's modulus a fifth too high. The moduli are Voigt's averages, an upper bound. Neighbours are counted within 1.32 times the cation's usual distance to its three nearest anions, and their means are over the cations. The mean bond length averages each kind of bond's median. The formation energy is from the elements' crystals and molecules, whose runs had their own cutoff and k-meshes, with no correction. The electrons' responses are plain r²SCAN's. ε∞ is from our DFT code, by perturbation theory on a 3×3×3 mesh, with the cells as VASP had relaxed them. The ions' part of κ is VASP's, with Born charges from a finite field at one k-point. The spectrum is VASP's, of independent electrons on a 3×3×3 mesh, with the empty bands raised by HSE06's shift. Tauc's line is fitted where α is 30,000 to 200,000 per cm, and no gap is given where it ends well below the cells' lowest transitions. The index is at 633 nm, from our DFT code's ε∞, with that spectrum's dispersion.", "check_against_measurements": {"summary": "Against measurements on dense films and bulk glasses of oxides and oxynitrides, this method's mean error, and its root-mean-square error in a change, were: density 1% low and 5% (45 cases); Young's modulus 18% low and 21% (29 cases); index 1% high and 3% (34 cases); dielectric constant κ 3% low and 37% (76 cases); Tauc gap 13% low and 23% (31 cases, and 1 with no value). Over amorphous materials of all sorts, they were 1% high and 2% for 50 bond lengths, and 1% high and 13% for 53 coordination numbers. No formation energy or thermal conductivity was compared. Those cases had ε∞ from VASP's finite field at one k-point, so the index and κ with our DFT code's ε∞ haven't been compared with measurements.", "properties": {"density": {"bar": "met", "least_change_taken_as_resolved": "12%"}, "Young's modulus": {"bar": "missed, with an error in a change of 21% (23% among films), against a bar of 11% and 64% for predicting no change", "least_change_taken_as_resolved": "26%"}, "refractive index": {"bar": "missed, with an error in a change of 4.1% among films, against a bar of 3.5% and 19% for predicting no change", "least_change_taken_as_resolved": "7%"}, "dielectric constant κ": {"bar": "missed, with an error in a change of 37% (45% among films), against a bar of 15% and 90% for predicting no change", "least_change_taken_as_resolved": "57%"}, "mean bond length": {"bar": "missed, with an error in a change of 2.7% among films, against a bar of 2% and 22% for predicting no change", "least_change_taken_as_resolved": "4%"}, "mean coordination number": {"bar": "missed, with an error in a change of 13% (15% among films), against a bar of 10% and 69% for predicting no change", "least_change_taken_as_resolved": "17%"}}}, "atoms_in_the_cell": {"In": 16, "O": 56, "Sn": 6, "Zn": 20}, "density_g_per_cm3": 6.329, "youngs_modulus_gpa": 108.964, "mean_coordination": 4.929, "mean_bond_length_angstrom": 2.082, "formation_energy_ev_per_atom": -1.683, "static_dielectric_constant": 13.908, "refractive_index": 2.19, "bulk_modulus_gpa": 110.617, "shear_modulus_gpa": 40.785, "electronic_dielectric_constant": 4.445, "hse06_gap_between_levels_at_gamma_ev": 2.101, "failures": [], "structure_from_the_learned_potential": {"cubic_cell_side_angstrom": 10.785, "positions_angstrom": {"In": [[7.945, 8.458, 3.326], [6.695, 9.288, 0.324], [9.44, 2.868, 7.218], [4.005, 10.209, 9.465], [3.87, 8.661, 5.812], [4.031, 4.625, 0.717], [1.299, 1.588, 0.333], [9.21, 10.485, 9.22], [7.074, 5.263, 8.822], [1.831, 9.846, 3.511], [6.907, 8.201, 7.814], [4.122, 6.865, 9.21], [9.512, 7.507, 10.733], [2.552, 3.5, 3.223], [9.9, 9.986, 6.082], [1.796, 0.701, 7.214]], "O": [[0.941, 0.086, 5.238], [6.083, 8.2, 2.038], [2.609, 1.039, 9.479], [6.853, 10.24, 3.66], [6.556, 3.342, 8.263], [0.695, 2.421, 7.283], [1.035, 5.123, 7.455], [0.001, 6.027, 0.572], [7.555, 6.544, 3.931], [4.715, 10.538, 0.904], [9.434, 4.586, 5.83], [0.592, 6.009, 3.721], [5.716, 9.212, 6.488], [0.521, 3.286, 10.181], [5.566, 4.895, 2.27], [0.987, 3.133, 4.524], [2.75, 5.785, 10.339], [8.641, 1.63, 8.663], [8.105, 6.523, 7.246], [8.231, 5.83, 10.695], [5.557, 5.585, 10.338], [10.758, 7.305, 8.984], [4.537, 7.009, 4.646], [2.483, 8.678, 9.73], [0.226, 10.098, 7.94], [3.01, 7.204, 7.376], [9.975, 3.771, 2.07], [5.188, 2.677, 10.734], [2.058, 8.175, 4.744], [4.327, 2.325, 3.327], [6.106, 1.412, 5.687], [10.742, 7.757, 6.495], [1.236, 8.462, 1.982], [8.822, 8.843, 1.432], [9.726, 9.083, 4.213], [9.279, 4.54, 8.682], [2.948, 9.82, 7.389], [8.131, 8.61, 9.603], [7.292, 2.734, 3.349], [3.309, 3.885, 8.131], [9.253, 0.945, 2.982], [2.809, 2.829, 1.196], [3.161, 4.688, 5.171], [7.625, 0.356, 10.754], [6.007, 4.395, 5.563], [5.394, 8.628, 9.506], [8.176, 9.942, 7.303], [5.465, 0.859, 8.664], [3.369, 1.99, 6.299], [1.109, 0.67, 2.325], [3.852, 10.169, 4.103], [9.18, 1.334, 5.659], [5.596, 6.396, 7.737], [10.759, 10.613, 10.759], [2.865, 5.405, 2.393], [7.964, 3.256, 0.266]], "Sn": [[9.771, 4.363, 0.084], [7.659, 1.106, 4.365], [10.063, 6.048, 7.435], [2.064, 3.662, 6.46], [6.913, 1.976, 9.761], [1.432, 8.341, 7.949]], "Zn": [[0.127, 7.596, 4.554], [4.656, 5.736, 6.151], [1.341, 9.2, 0.298], [5.122, 9.766, 2.727], [9.982, 10.379, 1.824], [0.081, 1.449, 4.076], [5.704, 3.682, 3.788], [1.725, 4.604, 9.255], [4.286, 1.094, 4.847], [4.0, 2.426, 9.135], [6.415, 0.11, 7.087], [2.661, 6.374, 4.179], [8.564, 2.449, 1.945], [6.893, 5.004, 0.967], [10.287, 4.46, 3.912], [5.373, 2.961, 6.764], [4.426, 1.594, 1.437], [1.295, 6.452, 1.864], [7.661, 5.463, 5.492], [5.702, 6.609, 3.193]]}}, "structure_relaxed_by_dft": {"cubic_cell_side_angstrom": 10.764, "positions_angstrom": {"In": [[7.922, 8.437, 3.314], [6.682, 9.264, 0.326], [9.41, 2.864, 7.204], [3.994, 10.187, 9.455], [3.86, 8.645, 5.796], [4.032, 4.602, 0.714], [1.282, 1.588, 0.337], [9.189, 10.463, 9.203], [7.06, 5.252, 8.803], [1.813, 9.826, 3.515], [6.897, 8.191, 7.799], [4.114, 6.85, 9.202], [9.511, 7.501, 10.718], [2.548, 3.495, 3.215], [9.881, 9.959, 6.075], [1.788, 0.702, 7.22]], "O": [[0.939, 0.083, 5.235], [6.064, 8.176, 2.034], [2.589, 1.033, 9.46], [6.833, 10.222, 3.639], [6.547, 3.334, 8.239], [0.688, 2.42, 7.265], [1.041, 5.126, 7.428], [0.017, 6.01, 0.562], [7.563, 6.511, 3.891], [4.688, 10.505, 0.892], [9.416, 4.573, 5.807], [0.595, 5.985, 3.692], [5.703, 9.19, 6.464], [0.52, 3.277, 10.151], [5.56, 4.869, 2.262], [0.988, 3.126, 4.516], [2.746, 5.771, 10.33], [8.637, 1.633, 8.665], [8.09, 6.521, 7.216], [8.225, 5.831, 10.675], [5.549, 5.575, 10.32], [10.736, 7.286, 8.96], [4.536, 7.0, 4.64], [2.485, 8.648, 9.713], [0.226, 10.077, 7.936], [3.013, 7.178, 7.357], [9.97, 3.741, 2.053], [5.176, 2.674, 10.72], [2.045, 8.155, 4.742], [4.321, 2.313, 3.316], [6.096, 1.416, 5.672], [10.71, 7.753, 6.469], [1.244, 8.444, 1.979], [8.805, 8.82, 1.43], [9.7, 9.072, 4.194], [9.264, 4.54, 8.66], [2.945, 9.798, 7.375], [8.121, 8.592, 9.584], [7.317, 2.761, 3.38], [3.313, 3.892, 8.117], [9.231, 0.939, 2.975], [2.79, 2.823, 1.192], [3.159, 4.675, 5.151], [7.598, 0.355, 10.744], [5.99, 4.396, 5.562], [5.387, 8.611, 9.485], [8.152, 9.932, 7.284], [5.443, 0.861, 8.655], [3.369, 1.985, 6.303], [1.109, 0.663, 2.32], [3.832, 10.147, 4.096], [9.169, 1.332, 5.655], [5.59, 6.391, 7.728], [10.727, 10.602, 10.737], [2.886, 5.4, 2.389], [7.945, 3.254, 0.259]], "Sn": [[9.756, 4.356, 0.081], [7.647, 1.102, 4.359], [10.041, 6.038, 7.407], [2.061, 3.657, 6.447], [6.898, 1.974, 9.742], [1.432, 8.319, 7.928]], "Zn": [[0.113, 7.568, 4.522], [4.632, 5.728, 6.156], [1.342, 9.202, 0.296], [5.094, 9.74, 2.722], [9.972, 10.347, 1.832], [0.064, 1.454, 4.085], [5.697, 3.67, 3.79], [1.711, 4.605, 9.236], [4.278, 1.088, 4.843], [3.982, 2.421, 9.124], [6.379, 0.115, 7.074], [2.654, 6.364, 4.171], [8.535, 2.43, 1.928], [6.894, 5.001, 0.972], [10.253, 4.443, 3.892], [5.339, 2.964, 6.754], [4.414, 1.582, 1.439], [1.326, 6.436, 1.833], [7.639, 5.454, 5.474], [5.68, 6.579, 3.185]]}}, "run_times": ["r²SCAN response to a field in our DFT code, 4 runs (98 to 102 atoms): 28 to 35 s each on one H100."]}